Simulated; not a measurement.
{"material": "amorphous SiO₂/largely crystalline HfO₂ with an oxide layer of Eu", "family": "dipole layers between amorphous silica and largely crystalline hafnia", "design": {"dopant": "Eu", "codopant": null, "share": 50}, "added_cations_1e14_per_cm2": {"Eu": 7.26}, "method": "Learned potentials made this structure. NEP89 quenched the two films, and PET-MAD relaxed them, and then, with every mass set to 25 u, melted the middle of the stack at 5000 K, held it at 3200 K for 4.5 ps, cooled it to 1400 K in 9 ps and then to 100 K, and relaxed it. r²SCAN in VASP at 420 eV (PAW, Γ point, dipole correction) then relaxed it for up to 12 steps, towards 0.12 eV/Å. Atoms tagged 0 stayed where the potentials put them, and those tagged 2 moved as one body. A threshold shift is the vacuum step of a blank, which is the same stack with a layer of HfO₂, less this stack's. The learned potential is poor for open 4f shells, so it melted Y in place of Eu, and only the DFT relaxation tells the two apart. There Eu is trivalent, with its 4f electrons held in the core, so their levels are left out of the gap. Our DFT code has no PAW file of Eu, Gd or Yb with 4f in the core, so VASP calculated these cells. The undoped ones are our DFT code's.", "check_against_measurements": "This method missed its check: for six elements, differences between mean shifts were 0.32 V off, where 0.25 was allowed and predicting no change gives 0.44. That supports a large change's direction, and not its size. The other quantities are unchecked. No measured shift was compared for Eu.", "limits": "There is no silicon channel, gate metal or fixed charge, and the layer was put at the interface by hand. The potentials have no explicit long-range electrostatics. PET-MAD's energies favour large dipoles more than r²SCAN's do, so it probably exaggerates differences between layers. The slab's free faces can set its gap. The melt's height is fixed by an assumed volume for each oxide, which the added thickness mostly repeats.", "note": "This is one small glass. Its step scatters from glass to glass by 0.6 to 1.2 V, depending on the layer, so only the mean of many is a prediction. A state's shares are of its weight inside VASP's PAW spheres, and another division would give other shares.", "zero_of_the_shifts": "The blank only adds HfO₂ to HfO₂, which should shift nothing, yet its vacuum step lies 0.26 ± 0.05 V from that of the stack with no layer, for an unknown cause. So the zero of these shifts is unsure by about that much, and those from the blank were mostly more negative than the measured ones.", "threshold_shift_of_all_cells_V": {"mean": -0.406, "standard_error": 0.071, "cells": 128, "mean_from_the_stack_with_no_layer": -0.141}, "r2SCAN": {"vacuum_step_hafnia_less_silica_eV": -0.567, "slab_gap_eV": 4.26, "highest_filled_state_shares": {"O": 0.93, "Si": 0.0, "Hf": 0.07, "Eu": 0.01}, "lowest_empty_state_shares": {"O": 0.18, "Si": 0.0, "Hf": 0.6, "Eu": 0.22}, "threshold_shift_V": -1.025, "largest_force_left_eV_per_angstrom": 0.252, "dopants": {"Eu": {"effective_coordination_number": 4.93, "oxygen_bond_angstrom": 2.302, "share_of_its_oxygens_on_Si": 0.44, "share_of_its_oxygens_on_Hf": 0.75}}, "Si_O_Si_bridges": 38, "oxygens_on_one_Si": 20, "O_O_bonds": 0}, "structure_from_the_learned_potentials": {"cell_angstrom": [10.5, 10.5, 29.0], "elements": "O O O Si O Si O Si O O O Si Si O Si O Si O O Si O O O Si Si O O O Si Si O Si O Si O Si O Si O Si O O Si O Si O O O O Si O O O O O O O O O O Si O Si O Si O O O O O Si O O O O O Hf O Hf Hf Hf Hf O O O O Hf O O Hf O O Hf O O Hf O O Hf O O O Hf O O O O Hf O Hf Hf O O O Hf O Hf O Hf O Hf O O Hf O O O O O O O O O O Hf Hf O Hf O Hf O O Hf O O O O O Eu O Eu O Eu Eu Eu Eu Eu Eu O O O O O O", "tags": "00010110010111000001011011011100011010101001101101001010110000110101000111112111221121212222221222112111212122122211121211122221211211212212211211111111111111111111", "positions_angstrom": [[5.747, 2.725, 7.527], [1.735, 3.892, 5.558], [0.318, 4.396, 7.704], [6.116, 3.17, 9.042], [6.294, 5.914, 7.387], [5.302, 6.241, 12.187], [2.368, 4.605, 9.483], [0.259, 4.372, 6.077], [9.318, 0.576, 5.296], [7.711, 4.831, 17.351], [5.131, 6.697, 5.291], [9.63, 9.74, 10.805], [0.807, 4.964, 9.179], [1.898, 3.242, 17.599], [8.843, 1.992, 5.956], [10.344, 5.91, 5.674], [7.461, 5.685, 8.489], [9.013, 8.357, 5.936], [1.593, 8.544, 7.66], [6.829, 8.091, 10.412], [6.5, 4.325, 5.336], [5.666, 8.902, 9.613], [9.917, 9.985, 12.392], [5.953, 2.95, 5.938], [1.432, 8.1, 9.215], [6.122, 7.674, 11.834], [3.918, 0.04, 8.523], [10.369, 4.286, 10.292], [7.574, 6.239, 16.5], [4.208, 8.934, 8.883], [9.634, 3.344, 5.467], [9.035, 6.769, 6.138], [1.346, 0.962, 8.329], [3.613, 4.568, 10.51], [3.278, 3.63, 11.782], [6.416, 5.857, 5.757], [0.375, 8.953, 10.129], [2.049, 9.017, 6.178], [7.581, 1.624, 15.168], [10.226, 0.905, 8.36], [7.196, 6.635, 9.767], [4.352, 7.884, 7.63], [3.193, 3.701, 6.286], [0.852, 6.6, 9.233], [7.156, 0.016, 15.333], [0.735, 9.336, 5.32], [2.943, 8.393, 9.77], [6.153, 4.905, 12.303], [9.304, 1.963, 7.526], [3.884, 2.186, 14.708], [8.743, 6.346, 7.711], [9.842, 10.011, 7.633], [8.712, 9.953, 15.263], [4.4, 3.028, 5.373], [8.177, 9.011, 10.573], [3.531, 5.275, 6.767], [6.613, 2.209, 10.22], [4.876, 4.002, 9.638], [7.236, 1.981, 5.621], [2.794, 10.474, 6.285], [9.833, 9.723, 6.033], [7.792, 6.409, 5.183], [10.138, 5.924, 14.908], [0.085, 4.93, 16.134], [3.943, 6.858, 6.393], [9.631, 0.736, 9.911], [7.516, 4.09, 8.806], [0.118, 7.516, 14.997], [2.828, 7.73, 5.58], [3.059, 2.506, 7.408], [2.815, 0.906, 7.638], [0.96, 10.201, 15.543], [2.499, 8.444, 20.219], [2.566, 6.043, 15.535], [8.612, 5.979, 19.606], [7.772, 9.935, 19.086], [0.504, 5.624, 23.387], [2.411, 0.306, 17.94], [6.86, 1.111, 19.542], [0.092, 6.577, 19.68], [2.255, 8.289, 22.282], [7.502, 5.625, 23.387], [8.077, 7.547, 17.395], [3.015, 9.168, 12.741], [7.504, 6.877, 21.803], [4.181, 8.335, 18.029], [9.253, 8.288, 22.285], [5.885, 2.999, 20.19], [7.501, 4.153, 21.999], [5.75, 3.037, 22.289], [0.502, 9.404, 21.999], [9.251, 4.477, 23.814], [7.504, 0.373, 23.393], [7.501, 1.626, 21.811], [10.249, 2.195, 15.046], [0.503, 0.372, 23.393], [5.758, 9.726, 23.814], [2.253, 4.475, 23.816], [1.533, 1.526, 16.427], [2.307, 2.6, 20.162], [7.506, 9.406, 21.996], [5.782, 8.201, 20.211], [7.617, 7.955, 19.411], [3.863, 9.127, 15.382], [5.748, 1.669, 23.765], [3.969, 4.699, 17.174], [2.251, 6.917, 23.754], [7.378, 4.37, 19.382], [5.753, 6.92, 23.757], [4.002, 5.625, 23.385], [4.44, 5.466, 15.435], [3.999, 4.152, 21.997], [9.251, 9.724, 23.817], [9.254, 1.667, 23.765], [0.467, 2.857, 19.298], [9.456, 8.241, 20.169], [1.804, 5.308, 17.26], [2.25, 1.665, 23.768], [9.192, 1.189, 13.713], [5.75, 4.479, 23.811], [4.32, 10.072, 17.092], [5.653, 5.518, 19.393], [7.805, 2.148, 12.61], [2.251, 3.034, 22.292], [0.502, 6.876, 21.802], [4.003, 6.877, 21.801], [2.255, 9.723, 23.812], [4.674, 6.781, 13.612], [9.255, 6.918, 23.759], [10.349, 2.172, 12.304], [10.329, 1.743, 17.742], [0.503, 1.625, 21.81], [9.117, 3.117, 20.168], [2.692, 5.705, 19.226], [9.251, 3.037, 22.291], [4.052, 7.187, 19.583], [4.0, 1.626, 21.81], [5.756, 8.289, 22.283], [4.481, 1.306, 13.508], [4.005, 0.372, 23.392], [4.007, 9.405, 21.998], [0.657, 7.212, 17.9], [4.682, 8.916, 13.681], [0.503, 4.152, 22.0], [6.424, 9.907, 14.011], [4.112, 6.034, 11.063], [6.268, 10.286, 16.645], [6.056, 6.446, 16.049], [1.259, 3.592, 12.971], [0.312, 4.744, 18.881], [4.01, 3.861, 19.152], [0.082, 5.296, 13.503], [8.795, 2.953, 16.54], [10.048, 8.812, 16.678], [5.685, 2.775, 12.412], [3.091, 0.218, 20.014], [1.206, 9.032, 13.76], [8.85, 2.796, 10.806], [4.988, 0.567, 19.053], [2.272, 2.512, 14.61], [4.702, 3.625, 14.556], [3.802, 1.451, 16.158], [7.44, 2.461, 18.251], [8.5, 6.039, 15.165]]}, "structure_after_r2SCAN": {"cell_angstrom": [10.5, 10.5, 29.0], "elements": "O O O Si O Si O Si O O O Si Si O Si O Si O O Si O O O Si Si O O O Si Si O Si O Si O Si O Si O Si O O Si O Si O O O O Si O O O O O O O O O O Si O Si O Si O O O O O Si O O O O O Hf O Hf Hf Hf Hf O O O O Hf O O Hf O O Hf O O Hf O O Hf O O O Hf O O O O Hf O Hf Hf O O O Hf O Hf O Hf O Hf O O Hf O O O O O O O O O O Hf Hf O Hf O Hf O O Hf O O O O O Eu O Eu O Eu Eu Eu Eu Eu Eu O O O O O O", "tags": "00010110010111000001011011011100011010101001101101001010110000110101000111112111221121212222221222112111212122122211121211122221211211212212211211111111111111111111", "positions_angstrom": [[5.747, 2.725, 7.527], [1.735, 3.892, 5.558], [0.318, 4.396, 7.704], [6.145, 3.124, 9.034], [6.294, 5.914, 7.387], [5.302, 6.273, 12.093], [2.473, 4.66, 9.327], [0.259, 4.372, 6.077], [9.318, 0.576, 5.296], [7.468, 4.792, 17.135], [5.131, 6.697, 5.291], [9.645, 9.721, 10.776], [0.887, 4.973, 9.149], [1.798, 3.192, 17.351], [8.843, 1.992, 5.956], [10.344, 5.91, 5.674], [7.461, 5.685, 8.489], [9.013, 8.357, 5.936], [1.593, 8.544, 7.66], [6.85, 8.107, 10.374], [6.5, 4.325, 5.336], [5.689, 8.913, 9.572], [9.892, 9.965, 12.343], [5.953, 2.95, 5.938], [1.445, 8.095, 9.21], [6.136, 7.71, 11.799], [3.918, 0.04, 8.523], [10.558, 4.287, 10.332], [7.354, 6.192, 16.273], [4.217, 8.938, 8.88], [9.634, 3.344, 5.467], [9.035, 6.769, 6.138], [1.346, 0.962, 8.329], [3.648, 4.606, 10.43], [3.236, 3.756, 11.728], [6.416, 5.857, 5.757], [0.381, 8.946, 10.088], [2.049, 9.017, 6.178], [7.48, 1.614, 14.968], [10.226, 0.905, 8.36], [7.192, 6.629, 9.763], [4.352, 7.884, 7.63], [3.193, 3.701, 6.286], [0.862, 6.6, 9.21], [7.072, 0.01, 15.063], [0.735, 9.336, 5.32], [2.957, 8.372, 9.746], [6.126, 4.93, 12.293], [9.304, 1.963, 7.526], [3.807, 2.132, 14.57], [8.743, 6.346, 7.711], [9.842, 10.011, 7.633], [8.622, 9.961, 15.108], [4.4, 3.028, 5.373], [8.196, 9.004, 10.49], [3.531, 5.275, 6.767], [6.66, 2.118, 10.147], [4.921, 3.931, 9.667], [7.236, 1.981, 5.621], [2.794, 10.474, 6.285], [9.833, 9.723, 6.033], [7.792, 6.409, 5.183], [9.909, 5.938, 14.681], [-0.073, 4.86, 15.822], [3.943, 6.858, 6.393], [9.634, 0.713, 9.886], [7.516, 4.09, 8.806], [-0.108, 7.488, 14.933], [2.828, 7.73, 5.58], [3.059, 2.506, 7.408], [2.815, 0.906, 7.638], [0.877, 10.15, 15.39], [2.372, 8.282, 19.939], [2.35, 5.966, 15.118], [8.482, 5.863, 19.346], [7.665, 9.825, 18.785], [0.389, 5.486, 23.087], [2.299, 0.171, 17.659], [6.746, 1.001, 19.264], [-0.01, 6.425, 19.406], [2.14, 8.15, 21.983], [7.388, 5.486, 23.087], [7.888, 7.465, 17.184], [3.132, 9.175, 12.417], [7.389, 6.739, 21.504], [4.015, 8.206, 17.733], [9.138, 8.15, 21.986], [5.774, 2.854, 19.916], [7.386, 4.015, 21.7], [5.635, 2.899, 21.989], [0.387, 9.265, 21.7], [9.137, 4.338, 23.515], [7.39, 0.234, 23.093], [7.386, 1.488, 21.512], [10.236, 2.121, 14.909], [0.388, 0.233, 23.094], [5.643, 9.587, 23.515], [2.138, 4.336, 23.517], [1.432, 1.474, 16.2], [2.162, 2.496, 19.89], [7.391, 9.267, 21.696], [5.638, 8.07, 19.919], [7.502, 7.844, 19.181], [3.628, 9.079, 15.053], [5.633, 1.531, 23.466], [3.737, 4.831, 16.896], [2.136, 6.779, 23.455], [7.228, 4.28, 19.143], [5.638, 6.782, 23.457], [3.887, 5.486, 23.085], [4.264, 5.462, 15.139], [3.885, 4.013, 21.697], [9.136, 9.585, 23.518], [9.14, 1.529, 23.466], [0.331, 2.768, 19.044], [9.372, 8.114, 19.86], [1.62, 5.268, 16.958], [2.136, 1.526, 23.468], [9.236, 1.097, 13.572], [5.636, 4.341, 23.511], [4.17, 9.959, 16.85], [5.494, 5.389, 19.135], [7.875, 2.141, 12.525], [2.136, 2.896, 21.992], [0.388, 6.738, 21.502], [3.888, 6.739, 21.502], [2.141, 9.584, 23.513], [4.546, 6.831, 13.441], [9.14, 6.78, 23.459], [10.389, 2.123, 12.206], [10.252, 1.617, 17.532], [0.388, 1.486, 21.51], [9.003, 3.006, 19.897], [2.478, 5.599, 18.995], [9.136, 2.898, 21.991], [3.913, 7.037, 19.291], [3.885, 1.487, 21.51], [5.641, 8.15, 21.983], [4.421, 1.22, 13.401], [3.89, 0.234, 23.093], [3.893, 9.266, 21.699], [0.566, 7.077, 17.644], [4.704, 8.996, 13.423], [0.388, 4.013, 21.7], [6.473, 9.967, 13.648], [4.205, 6.082, 10.881], [6.074, 10.142, 16.262], [5.848, 6.443, 15.81], [1.188, 3.709, 12.855], [0.108, 4.623, 18.516], [3.846, 3.705, 18.805], [-0.177, 5.393, 13.232], [8.702, 2.971, 16.318], [9.879, 8.881, 16.635], [5.732, 2.71, 12.356], [2.928, 0.09, 19.765], [1.551, 8.721, 13.903], [8.902, 2.822, 10.725], [4.881, 0.432, 18.753], [2.212, 2.477, 14.456], [4.628, 3.568, 14.451], [3.727, 1.388, 16.01], [7.32, 2.366, 18.006], [8.276, 5.957, 14.946]]}, "run_times": ["melt and quench of 2 cells with the learned potential PET-MAD, 64 runs (164 atoms): 2,331 to 5,099 s each on 4 vCPUs (AMD EPYC, Intel Xeon).", "r²SCAN relaxation in VASP, 128 runs (164 atoms): 930 to 4,250 s each on 16 vCPUs (AMD EPYC, Intel Xeon).", "HSE06 single point in VASP, 4 runs (164 atoms): 1,273 to 1,551 s each on 16 vCPUs (AMD EPYC)."]}